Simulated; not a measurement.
{"formula": "CaHAsO4·H2O", "space_group": "Pbcn", "property": "point defect", "of": {"defect": "Gd on Ca's site"}, "method": {"name": "r²SCAN+rVV10 supercell at one k-point, searched from several starting structures in PBEsol, corrected for its size, and set against HSE06's band edges, with the 4f electrons of Gd held in the core, as many as Gd³⁺ has", "program": "VASP 6.6.1, with our DFT code for the band edges and the permittivity, and pydefect 0.10.1 for the correction", "known_error": "This sort of defect wasn't checked systematically, but donors' levels deeper than 0.1 eV were 0.4 eV from measured ones on average, and anion vacancies' 0.6 eV; any level at which the 4f shell of Gd gains or loses an electron is missing, and so is any charge that needs one; formation energies were 0.5 eV off for Schottky and Frenkel pairs, nearly all in halides, and a like calculation of neutral oxygen vacancies was 0.8 eV off."}, "notes": ["Charges from +1 to −1 were calculated, in a supercell of 160 atoms whose images lie 10.5 Å apart. There, at one mean-value k-point, away from Γ, VASP relaxed ten defect structures with PBEsol, and then, with r²SCAN+rVV10, the best at each charge that the defect held. A relaxation stops, often at its first step in the second functional, once it is predicted to gain under 4 meV more in the first or 8 meV in the second, and that gain is counted. One that runs out of steps may have up to 50 meV left. The size correction (after Kumagai and Oba) uses a static permittivity of 6.5 to 8.1 by axis.", "Only the nearest neighbours are listed, so longer bonds may be left out.", "The remaining notes are on the crystal's structure and ground state.", "The gap in r²SCAN+rVV10 is typically 20 to 30% too narrow, by our tests."], "caution": "Some of these results are doubtful; see the notes after them.", "structure": {"cell": {"a": 6.877, "b": 7.885, "c": 15.766}, "sites": [["Ca", "8d", 0.1238, 0.1844, 0.0459], ["H", "8d", 0.0841, 0.1254, 0.6498], ["H", "8d", 0.172, 0.0126, 0.2137], ["H", "8d", 0.1857, 0.236, 0.3118], ["As", "8d", 0.1258, 0.4393, 0.8875], ["O", "8d", 0.0438, 0.303, 0.577], ["O", "8d", 0.0448, 0.3677, 0.364], ["O", "8d", 0.1074, 0.0051, 0.6595], ["O", "8d", 0.2037, 0.0626, 0.465], ["O", "8d", 0.2181, 0.3533, 0.7943]], "relaxed_in": "r²SCAN+rVV10", "starting_structure": "a measured one from the Crystallography Open Database"}, "values": {"stable_charges": null, "transition_levels": null}, "ground_state": {"method": "r²SCAN+rVV10", "program": "our DFT code", "energy_above_hull_meV_per_atom": 5, "magnetic_order": "none"}, "notes_on_the_results": {"notes": ["The band edges are HSE06's, by our DFT code, 6.3 eV apart. Aligned by the mean electrostatic potential, HSE06's valence-band top lies 0.81 eV below r²SCAN+rVV10's, and its conduction-band bottom 0.51 eV above r²SCAN+rVV10's, whose gap is 4.95 eV with the supercell's settings. Unless it is said below, a deep level stays put while those edges move, so its depth changes by that edge's shift.", "The defect's levels aren't settled, since at a charge of −1 a run didn't finish or didn't settle.", "The study goes on without counting those runs of the defect, so none of the numbers below is settled. That leaves no calculated state at a charge of −1, though one there may be stable. It may lie far lower, so any formation energy below may be far too high, and any charge beyond those that were calculated is a guess. As the Fermi level rises through the gap, the defect's charge goes from +1 to 0. (+1/0) lies 4.31 eV above the valence-band top and 1.97 eV below the conduction-band bottom: its electron traps itself on and around one As (one with 4 O neighbours). That comes from the closed shell's own orbital, counted from the band edge, which avoids the self-interaction that spreads such a carrier. This level moves with that edge, so HSE06's shift is no part of its depth. In our tests an electron that spreads this far over its neighbours came out up to 1 eV deeper than in HSE06, where that charge often wasn't stable. A missing state could only deepen the donor level.", "At a charge of +1, it has 7 O at 2.28 to 2.49 Å, where Ca had 7 O at 2.34 to 2.65 Å. At a charge of 0 the defect has the trapped electron. 30% of its orbital is on one As, with 57% in all on three O nearby. The As's 4 bonds to O, of 1.67 to 1.74 Å, lengthen by between 0.03 and 0.22 Å. At one O, the angle between its two bonds closes from 107° to 98°. Another bond of 1.59 Å, between one H and one O, shortens by 0.56 Å.", "Formation energy, not settled: 0.14 eV with the Fermi level in mid-gap (−3.00 eV at the valence-band top and 1.31 eV at the conduction-band bottom), under the conditions of growth that favour the defect most, with chemical potentials, counted from the elements at 0 K, of −8.01 eV for Gd and −5.92 eV for Ca, in equilibrium with H₂ gas at 1000 K and 1 bar, solid H₂O from the Materials Project, solid CaAs₂O₆ from the Materials Project, solid Ca₅(AsO₄)₃(OH) from the Materials Project and solid GdAsO₄ from the Materials Project. Where the energy is below zero, the defect would form until it had moved the Fermi level. These energies put the crystal 5 meV per atom above its competing phases of other formulas, which is within the functional's error, so it is taken as level with them, which narrows the chemical potentials' range or fixes them.", "At a charge of 0 the defect can capture a hole from the valence-band top, which frees 4.31 eV. Its luminescence isn't settled, since its levels aren't, so these numbers are only for information. The atoms then move, by 4.7 amu^½ Å in mass-weighted distance, and give 2.56 eV to phonons, so the emission peaks at 1.75 eV. Of that relaxation, 0.32 eV is the correction for the cell's size, mostly for the ions' polarisation beyond it. The motion and its forces are only those within the cell. By the forces that set off that motion, the phonons' mean energy is 70 meV, and so the Huang–Rhys factor is 36. That makes the band 1.00 eV wide at half its height in the cold, and 1.07 eV at 300 K. The two states' parabolas cross 0.30 eV up, which is the classical barrier to capture without light. Any error in HSE06's gap passes into these energies.", "At a charge of −1 at least one starting structure didn't settle, or rearranged the whole cell, and is left out. The 4f electrons of Gd are held in the core, so any band edge, level or trapping that they would bring is left out."]}, "run_times": {"this_property": ["Our DFT code, r²SCAN single point, 2 runs (80 atoms): 17 s (12 k-points) and 28 s (48 k-points) on 16 vCPUs (AMD EPYC).", "Our DFT code, r²SCAN single point with band energies, 3 runs (80 atoms): from 13 s (30 k-points, bands at 4 k-points) to 34 s (12 k-points, bands at 22 k-points) on 16 vCPUs (AMD EPYC), summing to 66 s.", "Our DFT code, HSE06 single point with band energies (80 atoms, 8 k-points, bands at 1 k-point): 3.0 min on 32 vCPUs (AMD EPYC).", "Our DFT code, r²SCAN DFPT Γ-point phonons, permittivity and Born charges with their ground state (80 atoms, 12 k-points, further k-points of its own for the field's response): 3.4 min on 16 vCPUs (AMD EPYC).", "pydefect, finite-size charge corrections, 17 runs: 2 to 7 s each on 4 vCPUs (AMD EPYC), summing to 53 s.", "Its runs, timed or not, include those on the perfect crystal, and any on an element, but not those behind its hull of competing phases."]}}